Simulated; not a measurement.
{"formula": "RbLi2Ga2(BO3)3", "space_group": "P2/c", "property": "Bader charges", "method": {"name": "r²SCAN, with Bader's analysis of the density", "program": "our DFT code", "known_error": "In our tests on over 100 crystals, our DFT code's and VASP's mean charges of an element differed by 0.01 e in the median, and by about 0.3 e at most, in perchlorates, where our DFT code's match a calculation with all the electrons."}, "notes": ["Sites are numbered by element in the order of the structure's list, and are given only where an element's atoms differ by 0.05 e or more.", "A Bader charge is not an oxidation state: in a salt it's usually smaller, and in an alloy it also counts how the atoms share the space.", "Our own script averages the atoms' charges, and gives any maximum of the density on a bond between two like atoms of a non-metal or metalloid to those atoms.", "The remaining notes are on the crystal's structure and ground state.", "The gap in r²SCAN is typically 20 to 30% too narrow, by our tests."], "values": {"mean_charges_e": {"Rb": 0.89, "Li": 0.9, "Ga": 1.98, "B": 2.42, "O": -1.54}, "charges_of_unlike_sites_e": {"O1": -1.66, "O2": -1.53, "O3": -1.54, "O4": -1.53, "O5": -1.52}, "mean_basin_volumes_Å3": {"Rb": 25.4, "Li": 2.9, "Ga": 8.5, "B": 1.5, "O": 16.2}}, "structure": {"cell": {"a": 6.277, "b": 4.957, "c": 12.746, "beta": 91.27}, "sites": [["Rb", "2e", 0, 0.2066, 0.25], ["Li", "4g", 0.4962, 0.1713, 0.3656], ["Ga", "4g", 0.2348, 0.3166, 0.5643], ["B", "2f", 0.5, 0.6658, 0.25], ["B", "4g", 0.195, 0.184, 0.9587], ["O", "2f", 0.5, 0.3971, 0.25], ["O", "4g", 0.0447, 0.3007, 0.8938], ["O", "4g", 0.242, 0.0883, 0.4495], ["O", "4g", 0.3022, 0.331, 0.0349], ["O", "4g", 0.4007, 0.179, 0.6712]], "relaxed_in": "r²SCAN", "starting_structure": "a measured one from the Crystallography Open Database"}, "ground_state": {"method": "r²SCAN", "program": "our DFT code", "energy_above_hull_meV_per_atom": 4, "magnetic_order": "none"}, "run_times": {"this_property": ["Our DFT code, r²SCAN single point with Bader charges (34 atoms, 96 k-points): 23 s on 16 vCPUs (AMD EPYC)."]}}